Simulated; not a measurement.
{"material": "Si₀.₆₂₅Ge₀.₃₇₅/Ge on Si₀.₅Ge₀.₅(001)", "family": "junctions of silicon, germanium and tin", "design": {"substrate": "Si0.5Ge0.5", "face": "001", "first": "Si0.625Ge0.375", "second": "Ge"}, "junction": "Si₀.₆₂₅Ge₀.₃₇₅/Ge on Si₀.₅Ge₀.₅(001)", "substrate": "Si0.5Ge0.5", "face": "001", "method": "VASP. Each layer is strained to the substrate's lattice and relaxed in r²SCAN+rVV10. Its band edges are HSE06's, plus the shift that spin–orbit coupling gives the valence edge in r²SCAN. A superlattice of the two, relaxed in r²SCAN, lines them up. An alloy's conduction edge is the centre of its lowest unfolded valley. Its valence edge comes from the centre of its cell's three top levels, split again by the standard three-band formula, with its parents' calculated splitting under this strain and the cell's own strength of spin–orbit coupling.", "check_against_measurements": {"summary": "Against 19 measured junctions on (001), the barrier for holes missed by 0.10 eV on average, which passed narrowly. Most were measured by only one laboratory each, 17 have pure silicon as one side, and only three differ in tin, by up to 10%. The four barriers for electrons all join silicon to alloys with at most 35% germanium, so those in germanium-rich or tin alloys are unchecked, as are junctions of germanium with its tin alloys, the (110) face and the gaps.", "properties": {"barrier for holes": {"bar": "met", "least_change_taken_as_resolved": "0.2 eV"}, "barrier for electrons": {"bar": "missed, with only four measured junctions against the six needed, though those were 0.05 eV off on average", "least_change_taken_as_resolved": "0.2 eV"}}}, "limits": "The atoms are at rest and the interfaces abrupt. Each layer is taken as coherent and uniform, whether or not it could be grown so. This method's gaps are mostly too small, by up to about 0.3 eV in cubic III–V compounds, 0.5 in cubic II–VI ones and 0.9 in ZnO, so it can close a narrow gap that is really open. Against the centre of the top levels in cells of 256 atoms, in r²SCAN without spin–orbit coupling, an alloy's valence edge was mostly within 0.04 eV, but up to 0.12 too low in alloys of very unlike anions, whose highest, partly localised level lay up to 0.18 above it. The small cell also mixes the valleys, so the conduction edge can lie 0.3 eV above the cell's lowest level, and is then uncertain by about 0.1.", "definition": "A barrier is the step in energy that a carrier meets in passing from the first layer into the second, as the mean of the superlattice's two interfaces. For electrons it is the second layer's conduction edge less the first's, and for holes the first layer's valence edge less the second's.", "barriers_eV": {"HSE06": {"electrons": 0.363, "holes": -0.537}, "HSE06 with spin–orbit coupling": {"electrons": 0.363, "holes": -0.602}}, "alignment_as_calculated": "of type II, with electrons in the first layer and holes in the second, whose edges lie 0.32 eV apart", "first_layer": {"material": "Si0.625Ge0.375", "cell": "one special quasirandom structure of 32 atoms", "unstrained_a_by_Vegards_law_A": 5.514, "mean_strain_in_plane_percent": 0.49, "strain_along_growth_axis_percent": -0.64, "mean_tensile_stress_in_plane_GPa": 1.1, "mean_bond_lengths_A": {"Ge–Ge": 2.44, "Si–Ge": 2.398, "Si–Si": 2.364}, "band_gap_eV": {"HSE06": 0.952, "HSE06 with spin–orbit coupling": 0.92}, "HSE06_valleys_above_conduction_edge_eV": {"Δ": [0.13, 0.13, 0.0], "X": [0.25, 0.22, 0.14], "L": [0.64, 0.65, 0.64, 0.64], "Γ": [1.84]}, "splitting_of_top_two_valence_bands_from_its_parents_under_this_strain_eV": 0.047, "small_cells_own_highest_level_above_the_valence_edge_eV": 0.002, "structure_before_relaxing": {"cell_A": [[7.836, 0.0, 0.0], [0.0, 7.836, 0.0], [0.0, 0.0, 10.977]], "symbols": ["Si", "Si", "Si", "Si", "Si", "Si", "Si", "Ge", "Si", "Si", "Si", "Si", "Si", "Si", "Ge", "Ge", "Ge", "Si", "Si", "Si", "Ge", "Si", "Ge", "Ge", "Ge", "Ge", "Ge", "Si", "Ge", "Ge", "Si", "Si"], "positions_A": [[0.0, 0.0, 0.686], [1.959, 0.0, 2.058], [1.959, 1.959, 3.43], [0.0, 1.959, 4.803], [0.0, 0.0, 6.175], [1.959, 0.0, 7.547], [1.959, 1.959, 8.919], [0.0, 1.959, 10.291], [0.0, 3.918, 0.686], [1.959, 3.918, 2.058], [1.959, 5.877, 3.43], [0.0, 5.877, 4.803], [0.0, 3.918, 6.175], [1.959, 3.918, 7.547], [1.959, 5.877, 8.919], [0.0, 5.877, 10.291], [3.918, 0.0, 0.686], [5.877, 0.0, 2.058], [5.877, 1.959, 3.43], [3.918, 1.959, 4.803], [3.918, 0.0, 6.175], [5.877, 0.0, 7.547], [5.877, 1.959, 8.919], [3.918, 1.959, 10.291], [3.918, 3.918, 0.686], [5.877, 3.918, 2.058], [5.877, 5.877, 3.43], [3.918, 5.877, 4.803], [3.918, 3.918, 6.175], [5.877, 3.918, 7.547], [5.877, 5.877, 8.919], [3.918, 5.877, 10.291]]}, "structure_after_relaxing": {"cell_A": [[7.836, 0.0, 0.0], [0.0, 7.836, 0.0], [0.0, 0.0, 10.958]], "symbols": ["Si", "Si", "Si", "Si", "Si", "Si", "Si", "Ge", "Si", "Si", "Si", "Si", "Si", "Si", "Ge", "Ge", "Ge", "Si", "Si", "Si", "Ge", "Si", "Ge", "Ge", "Ge", "Ge", "Ge", "Si", "Ge", "Ge", "Si", "Si"], "positions_A": [[0.008, 0.004, 0.737], [1.934, -0.007, 2.09], [1.948, 1.954, 3.423], [0.004, 1.95, 4.8], [0.008, -0.002, 6.161], [1.933, 0.024, 7.518], [1.942, 1.954, 8.856], [0.039, 1.952, 10.302], [0.029, 3.916, 0.711], [1.934, 3.925, 2.09], [1.944, 5.882, 3.43], [0.037, 5.883, 4.821], [0.028, 3.918, 6.134], [1.933, 3.894, 7.517], [1.969, 5.881, 8.877], [-0.018, 5.886, 10.308], [3.912, -0.022, 0.716], [5.903, 0.025, 2.071], [5.888, 1.934, 3.45], [3.914, 1.95, 4.747], [3.909, 0.003, 6.153], [5.902, -0.029, 7.513], [5.894, 1.933, 8.882], [3.881, 1.952, 10.243], [3.888, 3.942, 0.687], [5.903, 3.892, 2.07], [5.892, 5.903, 3.457], [3.882, 5.884, 4.768], [3.887, 3.913, 6.125], [5.903, 3.949, 7.512], [5.868, 5.903, 8.905], [3.935, 5.887, 10.251]]}}, "second_layer": {"material": "Ge", "cell": "four atoms", "unstrained_a_by_Vegards_law_A": 5.65, "mean_strain_in_plane_percent": -1.93, "strain_along_growth_axis_percent": 1.45, "mean_tensile_stress_in_plane_GPa": -3.0, "mean_bond_lengths_A": {"Ge–Ge": 2.427}, "band_gap_eV": {"HSE06": 0.778, "HSE06 with spin–orbit coupling": 0.681}, "HSE06_valleys_above_conduction_edge_eV": {"L": [0.0, 0.0, 0.0, 0.0], "Δ": [0.03, 0.03, 0.36], "X": [0.25, 0.25, 0.54], "Γ": [0.27]}, "r2SCAN_splitting_of_top_two_valence_bands_eV": 0.123, "structure_before_relaxing": {"cell_A": [[3.918, 0.0, 0.0], [0.0, 3.918, 0.0], [0.0, 0.0, 5.754]], "symbols": ["Ge", "Ge", "Ge", "Ge"], "positions_A": [[0.0, 0.0, 0.719], [1.959, 0.0, 2.158], [1.959, 1.959, 3.597], [0.0, 1.959, 5.035]]}, "structure_after_relaxing": {"cell_A": [[3.918, 0.0, 0.0], [0.0, 3.918, 0.0], [0.0, 0.0, 5.732]], "symbols": ["Ge", "Ge", "Ge", "Ge"], "positions_A": [[0.0, -0.0, 0.716], [1.959, 0.0, 2.149], [1.959, 1.959, 3.582], [-0.0, 1.959, 5.015]]}}, "superlattice_before_relaxing": {"cell_A": [[7.836, 0.0, 0.0], [0.0, 7.836, 0.0], [0.0, 0.0, 33.633]], "symbols": ["Si", "Si", "Si", "Si", "Si", "Si", "Si", "Ge", "Si", "Si", "Si", "Si", "Si", "Si", "Ge", "Ge", "Ge", "Si", "Si", "Si", "Ge", "Si", "Ge", "Ge", "Ge", "Ge", "Ge", "Si", "Ge", "Ge", "Si", "Si", "Si", "Si", "Si", "Si", "Si", "Si", "Si", "Si", "Ge", "Si", "Si", "Si", "Ge", "Ge", "Ge", "Si", "Ge", "Ge", "Ge", "Ge", "Ge", "Ge", "Ge", "Ge", "Ge", "Ge", "Ge", "Ge", "Ge", "Ge", "Ge", "Ge", "Ge", "Ge", "Ge", "Ge", "Ge", "Ge", "Ge", "Ge", "Ge", "Ge", "Ge", "Ge", "Ge", "Ge", "Ge", "Ge", "Ge", "Ge", "Ge", "Ge", "Ge", "Ge", "Ge", "Ge", "Ge", "Ge", "Ge", "Ge", "Ge", "Ge", "Ge", "Ge"], "positions_A": [[0.008, 0.004, 0.737], [1.934, 7.829, 2.09], [1.948, 1.954, 3.423], [0.004, 1.95, 4.8], [0.008, 7.834, 6.161], [1.933, 0.024, 7.518], [1.942, 1.954, 8.856], [0.039, 1.952, 10.302], [0.029, 3.916, 0.711], [1.934, 3.925, 2.09], [1.944, 5.882, 3.43], [0.037, 5.883, 4.821], [0.028, 3.918, 6.134], [1.933, 3.894, 7.517], [1.969, 5.881, 8.877], [7.818, 5.886, 10.308], [3.912, 7.814, 0.716], [5.903, 0.025, 2.071], [5.888, 1.934, 3.45], [3.914, 1.95, 4.747], [3.909, 0.003, 6.153], [5.902, 7.807, 7.513], [5.894, 1.933, 8.882], [3.881, 1.952, 10.243], [3.888, 3.942, 0.687], [5.903, 3.892, 2.07], [5.892, 5.903, 3.457], [3.882, 5.884, 4.768], [3.887, 3.913, 6.125], [5.903, 3.949, 7.512], [5.868, 5.903, 8.905], [3.935, 5.887, 10.251], [0.008, 0.004, 11.695], [1.934, 7.829, 13.048], [1.948, 1.954, 14.381], [0.004, 1.95, 15.758], [0.029, 3.916, 11.668], [1.934, 3.925, 13.047], [1.944, 5.882, 14.387], [0.037, 5.883, 15.779], [3.912, 7.814, 11.674], [5.903, 0.025, 13.029], [5.888, 1.934, 14.408], [3.914, 1.95, 15.705], [3.888, 3.942, 11.645], [5.903, 3.892, 13.028], [5.892, 5.903, 14.415], [3.882, 5.884, 15.726], [0.0, 0.0, 17.153], [1.959, 0.0, 18.586], [1.959, 1.959, 20.019], [0.0, 1.959, 21.452], [0.0, 0.0, 22.885], [1.959, 0.0, 24.318], [1.959, 1.959, 25.751], [0.0, 1.959, 27.184], [0.0, 0.0, 28.617], [1.959, 0.0, 30.05], [1.959, 1.959, 31.483], [0.0, 1.959, 32.916], [0.0, 3.918, 17.153], [1.959, 3.918, 18.586], [1.959, 5.877, 20.019], [0.0, 5.877, 21.452], [0.0, 3.918, 22.885], [1.959, 3.918, 24.318], [1.959, 5.877, 25.751], [0.0, 5.877, 27.184], [0.0, 3.918, 28.617], [1.959, 3.918, 30.05], [1.959, 5.877, 31.483], [0.0, 5.877, 32.916], [3.918, 0.0, 17.153], [5.877, 0.0, 18.586], [5.877, 1.959, 20.019], [3.918, 1.959, 21.452], [3.918, 0.0, 22.885], [5.877, 0.0, 24.318], [5.877, 1.959, 25.751], [3.918, 1.959, 27.184], [3.918, 0.0, 28.617], [5.877, 0.0, 30.05], [5.877, 1.959, 31.483], [3.918, 1.959, 32.916], [3.918, 3.918, 17.153], [5.877, 3.918, 18.586], [5.877, 5.877, 20.019], [3.918, 5.877, 21.452], [3.918, 3.918, 22.885], [5.877, 3.918, 24.318], [5.877, 5.877, 25.751], [3.918, 5.877, 27.184], [3.918, 3.918, 28.617], [5.877, 3.918, 30.05], [5.877, 5.877, 31.483], [3.918, 5.877, 32.916]]}, "superlattice_after_relaxing": {"cell_A": [[7.836, 0.0, 0.0], [0.0, 7.836, 0.0], [0.0, 0.0, 33.633]], "symbols": ["Si", "Si", "Si", "Si", "Si", "Si", "Si", "Ge", "Si", "Si", "Si", "Si", "Si", "Si", "Ge", "Ge", "Ge", "Si", "Si", "Si", "Ge", "Si", "Ge", "Ge", "Ge", "Ge", "Ge", "Si", "Ge", "Ge", "Si", "Si", "Si", "Si", "Si", "Si", "Si", "Si", "Si", "Si", "Ge", "Si", "Si", "Si", "Ge", "Ge", "Ge", "Si", "Ge", "Ge", "Ge", "Ge", "Ge", "Ge", "Ge", "Ge", "Ge", "Ge", "Ge", "Ge", "Ge", "Ge", "Ge", "Ge", "Ge", "Ge", "Ge", "Ge", "Ge", "Ge", "Ge", "Ge", "Ge", "Ge", "Ge", "Ge", "Ge", "Ge", "Ge", "Ge", "Ge", "Ge", "Ge", "Ge", "Ge", "Ge", "Ge", "Ge", "Ge", "Ge", "Ge", "Ge", "Ge", "Ge", "Ge", "Ge"], "positions_A": [[0.003, 0.006, 0.714], [1.924, 7.839, 2.08], [1.942, 1.952, 3.429], [0.003, 1.95, 4.805], [0.008, 7.833, 6.161], [1.933, 0.024, 7.517], [1.941, 1.955, 8.857], [0.04, 1.952, 10.309], [0.03, 3.913, 0.694], [1.924, 3.915, 2.09], [1.941, 5.884, 3.418], [0.039, 5.884, 4.82], [0.029, 3.919, 6.133], [1.933, 3.894, 7.515], [1.969, 5.881, 8.878], [7.818, 5.886, 10.314], [3.916, 7.84, 0.729], [5.912, 0.023, 2.07], [5.893, 1.933, 3.449], [3.915, 1.949, 4.743], [3.909, 0.003, 6.15], [5.901, 7.807, 7.513], [5.894, 1.933, 8.884], [3.88, 1.951, 10.246], [3.887, 3.915, 0.707], [5.913, 3.892, 2.07], [5.894, 5.903, 3.458], [3.88, 5.885, 4.762], [3.886, 3.913, 6.12], [5.902, 3.95, 7.511], [5.868, 5.903, 8.907], [3.934, 5.887, 10.253], [0.01, 0.004, 11.708], [1.938, 7.828, 13.065], [1.958, 1.96, 14.39], [0.006, 1.954, 15.738], [0.029, 3.917, 11.678], [1.938, 3.928, 13.055], [1.952, 5.877, 14.409], [0.027, 5.88, 15.772], [3.909, 7.814, 11.678], [5.898, 0.026, 13.036], [5.878, 1.933, 14.417], [3.912, 1.954, 15.73], [3.888, 3.943, 11.647], [5.899, 3.891, 13.034], [5.884, 5.904, 14.42], [3.891, 5.881, 15.755], [0.01, 0.007, 17.136], [1.962, 0.007, 18.58], [1.961, 1.961, 20.013], [-0.002, 1.96, 21.442], [-0.001, -0.001, 22.878], [1.959, -0.0, 24.314], [1.96, 1.959, 25.752], [-0.001, 1.96, 27.186], [-0.001, -0.001, 28.619], [1.955, -0.001, 30.052], [1.951, 1.953, 31.487], [0.01, 1.956, 32.948], [0.004, 3.911, 17.128], [1.962, 3.911, 18.57], [1.96, 5.875, 20.003], [-0.0, 5.876, 21.439], [-0.001, 3.919, 22.878], [1.959, 3.918, 24.314], [1.96, 5.877, 25.751], [-0.001, 5.877, 27.184], [0.0, 3.919, 28.622], [1.955, 3.919, 30.061], [1.949, 5.883, 31.494], [0.004, 5.881, 32.958], [3.908, 0.004, 17.127], [5.874, 0.001, 18.561], [5.876, 1.959, 20.001], [3.92, 1.96, 21.444], [3.919, -0.001, 22.878], [5.877, -0.001, 24.315], [5.876, 1.959, 25.751], [3.919, 1.96, 27.19], [3.92, -0.001, 28.626], [5.882, 0.001, 30.064], [5.886, 1.959, 31.503], [3.909, 1.954, 32.912], [3.914, 3.913, 17.12], [5.874, 3.917, 18.56], [5.876, 5.877, 19.999], [3.919, 5.876, 21.44], [3.92, 3.919, 22.879], [5.877, 3.919, 24.315], [5.876, 5.877, 25.751], [3.92, 5.877, 27.189], [3.919, 3.919, 28.629], [5.882, 3.918, 30.064], [5.889, 5.877, 31.503], [3.915, 5.883, 32.917]]}, "run_times": ["r²SCAN+rVV10 relaxation of a strained layer in VASP, 2 runs (4 to 32 atoms): 169 to 747 s each on 16 vCPUs (AMD EPYC, Intel Xeon).", "r²SCAN and HSE06 levels of a strained layer in VASP, 2 runs (4 to 32 atoms): 235 to 1,279 s each on 16 vCPUs (AMD EPYC).", "r²SCAN levels of a strained layer, without and with spin–orbit coupling, in VASP, 2 runs (4 to 32 atoms): 37 to 512 s each on 16 vCPUs (AMD EPYC).", "r²SCAN relaxation of the superlattice in VASP (96 atoms): 922 s on 60 vCPUs (AMD EPYC)."]}